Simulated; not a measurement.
{"material": "amorphous Al₀.₈Zr₀.₂O₁.₁₆N₀.₂₉ on 4H-SiC", "family": "amorphous insulators on GaN and silicon carbide", "design": {"channel": "4H-SiC", "host": "Al", "guest": "Zr", "share": 0.2, "nitrogen": 0.2}, "what": "one periodic stack of amorphous Al₀.₈Zr₀.₂O₁.₁₆N₀.₂₉ and 4H-SiC(0001), with two interfaces", "formula": "Al37Zr9C120H24N15O63Si120", "method": "Quenched from the melt with the learned potential PET-MAD, and partly relaxed in r²SCAN with the channel's inner planes held. The barriers use this stack's line-up, HSE06 edges for the channel, and dielectric-dependent PBE0 edges for the vibrating glass. The channel is two mirrored halves, whose backs are capped with hydrogen and face each other across a gap.", "check_against_measurements": {"summary": "Barriers for holes were compared with 18 photoemission values from three groups, mostly of simple oxides on GaN. A change of insulator within one group's values was 0.63 eV off, against 1.03 eV for predicting no change, but among the metal oxides alone it was hardly better than predicting no change. Barriers for electrons failed the same check (1.6 eV off, no better than no change), and oxynitrides, the interface's own dipole and the other properties are unchecked.", "properties": {"barrier for holes": {"bar": "missed, with an error in a change of 0.63 eV, where 0.5 was allowed and predicting no change gives 1.03", "least_change_taken_as_resolved": "0.65 eV"}}, "failed": {"barrier for electrons": "an error in a change of 1.63 eV, against a bar of 0.50 and 1.60 for predicting no change"}}, "known_limit": "Against 12 measured cases on GaN and SiC, ten of this method's conduction edges were within about 0.8 eV, as often high as low. MgO's was about 3 eV too low, and that of an oxide of Al and Ti 1.5 eV too high. So a change in the barrier for electrons between insulators was no better than predicting none.", "caveats": ["By our own rule, a cell is partly crystallised if its cations' strongest Bragg peak is over half a perfect crystal's. Glassy ones have 0.15 to 0.4 of it, and some lie between.", "The hybrid's gaps of these glasses can miss those of real films by about 2 eV either way. Silica's is 9.9 eV against a measured 8.9 (Afanas'ev and Stesmans, 2000), and MgO's barriers on GaN are 2.3 eV for holes and 0.1 for electrons, against a measured 1.2 and 2.8 (Supardan and colleagues, 2019)."], "against_photoemission": "This very pair wasn't compared. In the check's Al₂O₃ on 4H-SiC, the insulator's conduction edge over the channel's valence edge is 0.82 eV below one group's measured value, and the barrier for holes is 0.71 eV above one group's measured value. Nitrogen moves the valence edge, and this design may miss by another amount.", "quench_ps": 13.8, "partly_crystallised": false, "strongest_bragg_peak_of_the_cations": 0.252, "barriers_ev": {"electrons": 0.297, "holes": 2.163}, "r2scan_gap_at_one_k_point_ev": 1.878, "largest_force_left_ev_angstrom": 0.084, "structure_from_learned_potential": {"lattice_angstrom": [[9.228, 5.328, 0.0], [-9.228, 5.328, 0.0], [0.0, 0.0, 45.678]], "sites_fractional": [["Si", 0.0008, 0.5047, 0.6014], ["Si", 0.1703, 0.8414, 0.5996], ["Si", 0.001, 0.0066, 0.6001], ["Si", 0.1698, 0.3415, 0.601], ["Si", 0.3421, 0.6738, 0.5988], ["Si", 0.3351, 0.1674, 0.6013], ["Si", 0.5056, 0.5028, 0.6001], ["Si", 0.6722, 0.8398, 0.598], ["Si", 0.4985, 0.0042, 0.5988], ["Si", 0.6667, 0.3366, 0.5996], ["Si", 0.8368, 0.6716, 0.5998], ["Si", 0.8278, 0.1699, 0.5994], ["C", 0.1697, 0.6705, 0.5876], ["C", 0.333, 0.0025, 0.5852], ["C", 0.1694, 0.1732, 0.5876], ["C", 0.3375, 0.5046, 0.5864], ["C", 0.5035, 0.8385, 0.5852], ["C", 0.5, 0.3349, 0.5863], ["C", 0.6704, 0.6709, 0.5862], ["C", 0.8361, 0.0072, 0.5854], ["C", 0.6653, 0.1698, 0.5851], ["C", 0.8361, 0.5038, 0.5865], ["C", 0.0029, 0.8394, 0.5863], ["C", 0.9995, 0.3372, 0.5877], ["Si", 0.1668, 0.6671, 0.5452], ["Si", 0.333, 0.0004, 0.5445], ["Si", 0.1674, 0.168, 0.5456], ["Si", 0.3341, 0.5004, 0.5449], ["Si", 0.5003, 0.8341, 0.5443], ["Si", 0.4996, 0.3331, 0.5451], ["Si", 0.6673, 0.667, 0.5448], ["Si", 0.8339, 0.0015, 0.5445], ["Si", 0.6663, 0.1671, 0.5444], ["Si", 0.8339, 0.5004, 0.545], ["Si", 0.0006, 0.8346, 0.5449], ["Si", 0.9996, 0.3341, 0.5453], ["C", 0.1667, 0.5, 0.5312], ["C", 0.3333, 0.8333, 0.5312], ["C", 0.1667, 1.0, 0.5312], ["C", 0.3333, 0.3333, 0.5312], ["C", 0.5, 0.6667, 0.5312], ["C", 0.5, 0.1667, 0.5312], ["C", 0.6667, 0.5, 0.5312], ["C", 0.8333, 0.8333, 0.5312], ["C", 0.6667, 1.0, 0.5312], ["C", 0.8333, 0.3333, 0.5312], ["C", 0.0, 0.6667, 0.5312], ["C", 0.0, 0.1667, 0.5312], ["Si", 0.1667, 0.5, 0.4897], ["Si", 0.3333, 0.8333, 0.4897], ["Si", 0.1667, 1.0, 0.4897], ["Si", 0.3333, 0.3333, 0.4897], ["Si", 0.5, 0.6667, 0.4897], ["Si", 0.5, 0.1667, 0.4897], ["Si", 0.6667, 0.5, 0.4897], ["Si", 0.8333, 0.8333, 0.4897], ["Si", 0.6667, 1.0, 0.4897], ["Si", 0.8333, 0.3333, 0.4897], ["Si", 0.0, 0.6667, 0.4897], ["Si", 0.0, 0.1667, 0.4897], ["C", 0.1667, 0.6667, 0.4759], ["C", 0.3333, 0.0, 0.4759], ["C", 0.1667, 0.1667, 0.4759], ["C", 0.3333, 0.5, 0.4759], ["C", 0.5, 0.8333, 0.4759], ["C", 0.5, 0.3333, 0.4759], ["C", 0.6667, 0.6667, 0.4759], ["C", 0.8333, 0.0, 0.4759], ["C", 0.6667, 0.1667, 0.4759], ["C", 0.8333, 0.5, 0.4759], ["C", 0.0, 0.8333, 0.4759], ["C", 0.0, 0.3333, 0.4759], ["Si", 0.1667, 0.6667, 0.4346], ["Si", 0.3333, 0.0, 0.4346], ["Si", 0.1667, 0.1667, 0.4346], ["Si", 0.3333, 0.5, 0.4346], ["Si", 0.5, 0.8333, 0.4346], ["Si", 0.5, 0.3333, 0.4346], ["Si", 0.6667, 0.6667, 0.4346], ["Si", 0.8333, 0.0, 0.4346], ["Si", 0.6667, 0.1667, 0.4346], ["Si", 0.8333, 0.5, 0.4346], ["Si", 0.0, 0.8333, 0.4346], ["Si", 0.0, 0.3333, 0.4346], ["C", 1.0, 0.5, 0.4209], ["C", 0.1667, 0.8333, 0.4209], ["C", 0.0, 0.0, 0.4209], ["C", 0.1667, 0.3333, 0.4209], ["C", 0.3333, 0.6667, 0.4209], ["C", 0.3333, 0.1667, 0.4209], ["C", 0.5, 0.5, 0.4209], ["C", 0.6667, 0.8333, 0.4209], ["C", 0.5, 1.0, 0.4209], ["C", 0.6667, 0.3333, 0.4209], ["C", 0.8333, 0.6667, 0.4209], ["C", 0.8333, 0.1667, 0.4209], ["Si", 1.0, 0.5, 0.3795], ["Si", 0.1667, 0.8333, 0.3795], ["Si", 0.0, 0.0, 0.3795], ["Si", 0.1667, 0.3333, 0.3795], ["Si", 0.3333, 0.6667, 0.3795], ["Si", 0.3333, 0.1667, 0.3795], ["Si", 0.5, 0.5, 0.3795], ["Si", 0.6667, 0.8333, 0.3795], ["Si", 0.5, 1.0, 0.3795], ["Si", 0.6667, 0.3333, 0.3795], ["Si", 0.8333, 0.6667, 0.3795], ["Si", 0.8333, 0.1667, 0.3795], ["C", 0.1667, 0.6667, 0.3656], ["C", 0.3333, 0.0, 0.3656], ["C", 0.1667, 0.1667, 0.3656], ["C", 0.3333, 0.5, 0.3656], ["C", 0.5, 0.8333, 0.3656], ["C", 0.5, 0.3333, 0.3656], ["C", 0.6667, 0.6667, 0.3656], ["C", 0.8333, 0.0, 0.3656], ["C", 0.6667, 0.1667, 0.3656], ["C", 0.8333, 0.5, 0.3656], ["C", 0.0, 0.8333, 0.3656], ["C", 0.0, 0.3333, 0.3656], ["H", 0.1667, 0.6667, 0.3422], ["H", 0.3333, 0.0, 0.3422], ["H", 0.1667, 0.1667, 0.3422], ["H", 0.3333, 0.5, 0.3422], ["H", 0.5, 0.8333, 0.3422], ["H", 0.5, 0.3333, 0.3422], ["H", 0.6667, 0.6667, 0.3422], ["H", 0.8333, 0.0, 0.3422], ["H", 0.6667, 0.1667, 0.3422], ["H", 0.8333, 0.5, 0.3422], ["H", 0.0, 0.8333, 0.3422], ["H", 0.0, 0.3333, 0.3422], ["Si", 0.001, 0.4978, 0.9982], ["Si", 0.1704, 0.8431, 0.0017], ["Si", 0.9944, 0.0011, 0.9977], ["Si", 0.1706, 0.3368, 0.9992], ["Si", 0.3359, 0.6722, 0.9985], ["Si", 0.3299, 0.1685, 0.0018], ["Si", 0.5015, 0.4987, 0.9996], ["Si", 0.6683, 0.8369, 0.0005], ["Si", 0.4992, 0.0031, 0.0009], ["Si", 0.6691, 0.3372, 0.0], ["Si", 0.8432, 0.6702, 0.9963], ["Si", 0.8331, 0.1669, 0.0008], ["C", 0.1671, 0.6698, 0.0126], ["C", 0.3363, 0.0059, 0.015], ["C", 0.164, 0.1681, 0.0138], ["C", 0.3363, 0.5038, 0.013], ["C", 0.5005, 0.8366, 0.014], ["C", 0.5, 0.3341, 0.0141], ["C", 0.6705, 0.6673, 0.0114], ["C", 0.8321, 0.0008, 0.0144], ["C", 0.6668, 0.1689, 0.0136], ["C", 0.837, 0.5025, 0.013], ["C", 0.0005, 0.8375, 0.0133], ["C", 0.0025, 0.3343, 0.0135], ["Si", 0.1663, 0.6667, 0.0545], ["Si", 0.3338, 0.0009, 0.0559], ["Si", 0.1655, 0.1667, 0.0549], ["Si", 0.3338, 0.5006, 0.0547], ["Si", 0.4999, 0.8337, 0.0552], ["Si", 0.5, 0.3338, 0.0553], ["Si", 0.6679, 0.6666, 0.0541], ["Si", 0.8335, 0.0001, 0.0552], ["Si", 0.6668, 0.167, 0.0551], ["Si", 0.8346, 0.5011, 0.0544], ["Si", 0.9994, 0.8338, 0.0546], ["Si", 0.0007, 0.3337, 0.0549], ["C", 0.1667, 0.5, 0.0688], ["C", 0.3333, 0.8333, 0.0688], ["C", 0.1667, 1.0, 0.0688], ["C", 0.3333, 0.3333, 0.0688], ["C", 0.5, 0.6667, 0.0688], ["C", 0.5, 0.1667, 0.0688], ["C", 0.6667, 0.5, 0.0688], ["C", 0.8333, 0.8333, 0.0688], ["C", 0.6667, 1.0, 0.0688], ["C", 0.8333, 0.3333, 0.0688], ["C", 0.0, 0.6667, 0.0688], ["C", 0.0, 0.1667, 0.0688], ["Si", 0.1667, 0.5, 0.1102], ["Si", 0.3333, 0.8333, 0.1102], ["Si", 0.1667, 1.0, 0.1102], ["Si", 0.3333, 0.3333, 0.1102], ["Si", 0.5, 0.6667, 0.1102], ["Si", 0.5, 0.1667, 0.1102], ["Si", 0.6667, 0.5, 0.1102], ["Si", 0.8333, 0.8333, 0.1102], ["Si", 0.6667, 1.0, 0.1102], ["Si", 0.8333, 0.3333, 0.1102], ["Si", 0.0, 0.6667, 0.1102], ["Si", 0.0, 0.1667, 0.1102], ["C", 0.1667, 0.6667, 0.1241], ["C", 0.3333, 0.0, 0.1241], ["C", 0.1667, 0.1667, 0.1241], ["C", 0.3333, 0.5, 0.1241], ["C", 0.5, 0.8333, 0.1241], ["C", 0.5, 0.3333, 0.1241], ["C", 0.6667, 0.6667, 0.1241], ["C", 0.8333, 0.0, 0.1241], ["C", 0.6667, 0.1667, 0.1241], ["C", 0.8333, 0.5, 0.1241], ["C", 0.0, 0.8333, 0.1241], ["C", 0.0, 0.3333, 0.1241], ["Si", 0.1667, 0.6667, 0.1654], ["Si", 0.3333, 0.0, 0.1654], ["Si", 0.1667, 0.1667, 0.1654], ["Si", 0.3333, 0.5, 0.1654], ["Si", 0.5, 0.8333, 0.1654], ["Si", 0.5, 0.3333, 0.1654], ["Si", 0.6667, 0.6667, 0.1654], ["Si", 0.8333, 0.0, 0.1654], ["Si", 0.6667, 0.1667, 0.1654], ["Si", 0.8333, 0.5, 0.1654], ["Si", 0.0, 0.8333, 0.1654], ["Si", 0.0, 0.3333, 0.1654], ["C", 1.0, 0.5, 0.179], ["C", 0.1667, 0.8333, 0.179], ["C", 0.0, 0.0, 0.179], ["C", 0.1667, 0.3333, 0.179], ["C", 0.3333, 0.6667, 0.179], ["C", 0.3333, 0.1667, 0.179], ["C", 0.5, 0.5, 0.179], ["C", 0.6667, 0.8333, 0.179], ["C", 0.5, 1.0, 0.179], ["C", 0.6667, 0.3333, 0.179], ["C", 0.8333, 0.6667, 0.179], ["C", 0.8333, 0.1667, 0.179], ["Si", 1.0, 0.5, 0.2205], ["Si", 0.1667, 0.8333, 0.2205], ["Si", 0.0, 0.0, 0.2205], ["Si", 0.1667, 0.3333, 0.2205], ["Si", 0.3333, 0.6667, 0.2205], ["Si", 0.3333, 0.1667, 0.2205], ["Si", 0.5, 0.5, 0.2205], ["Si", 0.6667, 0.8333, 0.2205], ["Si", 0.5, 1.0, 0.2205], ["Si", 0.6667, 0.3333, 0.2205], ["Si", 0.8333, 0.6667, 0.2205], ["Si", 0.8333, 0.1667, 0.2205], ["C", 0.1667, 0.6667, 0.2343], ["C", 0.3333, 0.0, 0.2343], ["C", 0.1667, 0.1667, 0.2343], ["C", 0.3333, 0.5, 0.2343], ["C", 0.5, 0.8333, 0.2343], ["C", 0.5, 0.3333, 0.2343], ["C", 0.6667, 0.6667, 0.2343], ["C", 0.8333, 0.0, 0.2343], ["C", 0.6667, 0.1667, 0.2343], ["C", 0.8333, 0.5, 0.2343], ["C", 0.0, 0.8333, 0.2343], ["C", 0.0, 0.3333, 0.2343], ["H", 0.1667, 0.6667, 0.2577], ["H", 0.3333, 0.0, 0.2577], ["H", 0.1667, 0.1667, 0.2577], ["H", 0.3333, 0.5, 0.2577], ["H", 0.5, 0.8333, 0.2577], ["H", 0.5, 0.3333, 0.2577], ["H", 0.6667, 0.6667, 0.2577], ["H", 0.8333, 0.0, 0.2577], ["H", 0.6667, 0.1667, 0.2577], ["H", 0.8333, 0.5, 0.2577], ["H", 0.0, 0.8333, 0.2577], ["H", 0.0, 0.3333, 0.2577], ["Zr", 0.3569, 0.0441, 0.9339], ["Al", 0.182, 0.0937, 0.7856], ["O", 0.9544, 0.249, 0.6843], ["O", 0.8453, 0.4349, 0.6882], ["Al", 0.9637, 0.1077, 0.8336], ["Al", 0.2911, 0.9542, 0.7571], ["O", 0.7095, 0.2412, 0.7718], ["N", 0.7882, 0.9944, 0.8524], ["O", 0.1863, 0.5356, 0.8597], ["O", 0.0102, 0.5261, 0.6389], ["O", 0.1467, 0.7763, 0.8321], ["Al", 0.5579, 0.5802, 0.8218], ["O", 0.5598, 0.1395, 0.6877], ["Al", 0.4992, 0.9518, 0.7075], ["Al", 0.7581, 0.6303, 0.7778], ["O", 0.624, 0.4721, 0.7999], ["O", 0.6676, 0.3277, 0.6349], ["O", 0.9709, 0.2065, 0.9171], ["Zr", 0.2894, 0.6693, 0.8274], ["N", 0.6439, 0.9356, 0.6843], ["Al", 0.803, 0.142, 0.7762], ["O", 0.1278, 0.222, 0.8538], ["N", 0.3325, 0.0539, 0.7937], ["O", 0.2, 0.1129, 0.9131], ["O", 0.4023, 0.5204, 0.6828], ["Al", 0.3271, 0.6871, 0.7578], ["O", 0.9659, 0.6897, 0.9046], ["Al", 0.5719, 0.3871, 0.9399], ["Al", 0.6346, 0.0181, 0.8387], ["Al", 0.181, 0.727, 0.7043], ["Al", 0.5244, 0.8577, 0.6515], ["O", 0.9847, 0.0113, 0.6355], ["O", 0.6264, 0.6477, 0.8587], ["N", 0.8729, 0.6749, 0.9594], ["O", 0.9435, 0.7116, 0.7916], ["N", 0.3681, 0.5273, 0.8226], ["O", 0.6517, 0.5269, 0.9127], ["Al", 0.1325, 0.0583, 0.7131], ["Al", 0.029, 0.6284, 0.7696], ["Al", 0.2499, 0.1815, 0.8769], ["N", 0.1941, 0.7524, 0.7467], ["N", 0.9834, 0.0132, 0.9609], ["O", 0.301, 0.5033, 0.7463], ["Al", 0.3285, 0.0046, 0.6593], ["Zr", 0.8181, 0.0097, 0.9307], ["Al", 0.3771, 0.0177, 0.8326], ["N", 0.1798, 0.3423, 0.9599], ["O", 0.0188, 0.7199, 0.6908], ["O", 0.9379, 0.8193, 0.855], ["O", 0.6135, 0.948, 0.9179], ["Zr", 0.7059, 0.8308, 0.7185], ["N", 0.9366, 0.0061, 0.7054], ["O", 0.8053, 0.1682, 0.6362], ["O", 0.7378, 0.963, 0.7547], ["Al", 0.2768, 0.5235, 0.6576], ["Zr", 0.5567, 0.2512, 0.79], ["N", 0.1785, 0.5578, 0.6891], ["O", 0.4488, 0.0429, 0.7353], ["Al", 0.9973, 0.3197, 0.9473], ["O", 0.4885, 0.4773, 0.9625], ["O", 0.1882, 0.8668, 0.9658], ["O", 0.4829, 0.9922, 0.9642], ["O", 0.6744, 0.8568, 0.6338], ["Zr", 0.1312, 0.8314, 0.8754], ["Al", 0.089, 0.3504, 0.7818], ["O", 0.167, 0.8419, 0.6369], ["Al", 0.6445, 0.175, 0.6532], ["Al", 0.815, 0.6882, 0.9231], ["Al", 0.2548, 0.4156, 0.8537], ["Al", 0.509, 0.8472, 0.9472], ["O", 0.7082, 0.676, 0.6872], ["O", 0.4388, 0.8865, 0.842], ["O", 0.6744, 0.0133, 0.8018], ["O", 0.1574, 0.0093, 0.7494], ["O", 0.5694, 0.1573, 0.8296], ["O", 0.7238, 0.6757, 0.7428], ["Al", 0.0173, 0.835, 0.8208], ["Al", 0.4692, 0.2058, 0.7119], ["O", 0.2866, 0.0857, 0.6931], ["Zr", 0.7899, 0.5562, 0.7104], ["O", 0.6596, 0.3394, 0.9649], ["O", 0.1843, 0.2473, 0.7194], ["O", 0.2088, 0.2714, 0.7799], ["O", 0.1242, 0.5386, 0.7863], ["Al", 0.621, 0.8507, 0.7843], ["O", 0.8028, 0.8308, 0.9058], ["N", 0.4631, 0.7673, 0.7261], ["O", 0.6647, 0.853, 0.9647], ["O", 0.4453, 0.2878, 0.7473], ["O", 0.9631, 0.258, 0.7514], ["O", 0.5144, 0.5044, 0.6352], ["O", 0.3334, 0.8668, 0.6847], ["O", 0.3111, 0.1611, 0.9653], ["Al", 0.1493, 0.1605, 0.9464], ["O", 0.8379, 0.1746, 0.9649], ["O", 0.5744, 0.3968, 0.697], ["O", 0.8533, 0.6746, 0.6351], ["N", 0.0079, 0.4873, 0.9602], ["O", 0.3321, 0.143, 0.636], ["O", 0.9519, 0.2213, 0.8054], ["Al", 0.0041, 0.692, 0.6525], ["O", 0.4085, 0.5635, 0.911], ["Al", 0.3126, 0.3408, 0.7475], ["Al", 0.342, 0.5857, 0.7108], ["Al", 0.9976, 0.1999, 0.7181], ["Zr", 0.0663, 0.6837, 0.9423], ["O", 0.4297, 0.7668, 0.7882], ["Al", 0.5592, 0.5166, 0.6718], ["Zr", 0.8574, 0.0358, 0.6642], ["O", 0.0336, 0.0044, 0.8095], ["O", 0.8617, 0.5397, 0.7508], ["O", 0.4891, 0.2309, 0.9178], ["O", 0.2505, 0.8493, 0.9117], ["O", 0.3691, 0.6863, 0.6361], ["O", 0.174, 0.372, 0.6364], ["Al", 0.9917, 0.4262, 0.6754], ["Al", 0.3489, 0.5171, 0.9464], ["N", 0.3524, 0.6791, 0.961], ["Al", 0.5202, 0.5321, 0.8892], ["Al", 0.7813, 0.8311, 0.867], ["O", 0.6756, 0.7284, 0.7977], ["N", 0.2636, 0.035, 0.8603], ["O", 0.3809, 0.3708, 0.8722], ["N", 0.4929, 0.0018, 0.6365]]}, "structure_after_r2scan": {"lattice_angstrom": [[9.228, 5.328, 0.0], [-9.228, 5.328, 0.0], [0.0, 0.0, 45.678]], "sites_fractional": [["Si", 0.9995, 0.5005, 0.601], ["Si", 0.1679, 0.837, 0.5995], ["Si", 0.9994, 0.0025, 0.6001], ["Si", 0.1669, 0.3365, 0.6007], ["Si", 0.3399, 0.6693, 0.5989], ["Si", 0.3332, 0.1632, 0.6017], ["Si", 0.5025, 0.4985, 0.5999], ["Si", 0.6703, 0.8359, 0.598], ["Si", 0.4973, 0.0007, 0.5992], ["Si", 0.6647, 0.3332, 0.6001], ["Si", 0.8356, 0.6679, 0.6], ["Si", 0.8266, 0.1665, 0.5998], ["C", 0.1684, 0.6673, 0.5876], ["C", 0.3318, 0.9991, 0.5855], ["C", 0.1682, 0.1695, 0.5877], ["C", 0.3351, 0.5008, 0.5863], ["C", 0.5017, 0.8351, 0.5854], ["C", 0.4984, 0.3315, 0.5865], ["C", 0.6686, 0.6672, 0.5864], ["C", 0.8345, 0.004, 0.5856], ["C", 0.6641, 0.167, 0.5855], ["C", 0.834, 0.5, 0.5866], ["C", 0.0012, 0.836, 0.5862], ["C", 0.9977, 0.3333, 0.5876], ["Si", 0.1668, 0.6667, 0.5451], ["Si", 0.3329, 0.9999, 0.5446], ["Si", 0.1673, 0.1674, 0.5456], ["Si", 0.3337, 0.4998, 0.5449], ["Si", 0.5001, 0.8337, 0.5444], ["Si", 0.4993, 0.3325, 0.5452], ["Si", 0.6672, 0.6664, 0.5449], ["Si", 0.8337, 0.0011, 0.5446], ["Si", 0.6661, 0.1666, 0.5446], ["Si", 0.8333, 0.4996, 0.5451], ["Si", 0.0004, 0.8341, 0.5449], ["Si", 0.999, 0.3332, 0.5453], ["C", 0.1667, 0.5, 0.5312], ["C", 0.3333, 0.8333, 0.5312], ["C", 0.1667, 1.0, 0.5312], ["C", 0.3333, 0.3333, 0.5312], ["C", 0.5, 0.6667, 0.5312], ["C", 0.5, 0.1667, 0.5312], ["C", 0.6667, 0.5, 0.5312], ["C", 0.8333, 0.8333, 0.5312], ["C", 0.6667, 1.0, 0.5312], ["C", 0.8333, 0.3333, 0.5312], ["C", 0.0, 0.6667, 0.5312], ["C", 0.0, 0.1667, 0.5312], ["Si", 0.1667, 0.5, 0.4897], ["Si", 0.3333, 0.8333, 0.4897], ["Si", 0.1667, 1.0, 0.4897], ["Si", 0.3333, 0.3333, 0.4897], ["Si", 0.5, 0.6667, 0.4897], ["Si", 0.5, 0.1667, 0.4897], ["Si", 0.6667, 0.5, 0.4897], ["Si", 0.8333, 0.8333, 0.4897], ["Si", 0.6667, 1.0, 0.4897], ["Si", 0.8333, 0.3333, 0.4897], ["Si", 0.0, 0.6667, 0.4897], ["Si", 0.0, 0.1667, 0.4897], ["C", 0.1667, 0.6667, 0.4759], ["C", 0.3333, 0.0, 0.4759], ["C", 0.1667, 0.1667, 0.4759], ["C", 0.3333, 0.5, 0.4759], ["C", 0.5, 0.8333, 0.4759], ["C", 0.5, 0.3333, 0.4759], ["C", 0.6667, 0.6667, 0.4759], ["C", 0.8333, 0.0, 0.4759], ["C", 0.6667, 0.1667, 0.4759], ["C", 0.8333, 0.5, 0.4759], ["C", 0.0, 0.8333, 0.4759], ["C", 0.0, 0.3333, 0.4759], ["Si", 0.1667, 0.6667, 0.4346], ["Si", 0.3333, 0.0, 0.4346], ["Si", 0.1667, 0.1667, 0.4346], ["Si", 0.3333, 0.5, 0.4346], ["Si", 0.5, 0.8333, 0.4346], ["Si", 0.5, 0.3333, 0.4346], ["Si", 0.6667, 0.6667, 0.4346], ["Si", 0.8333, 0.0, 0.4346], ["Si", 0.6667, 0.1667, 0.4346], ["Si", 0.8333, 0.5, 0.4346], ["Si", 0.0, 0.8333, 0.4346], ["Si", 0.0, 0.3333, 0.4346], ["C", 1.0, 0.5, 0.4209], ["C", 0.1667, 0.8333, 0.4209], ["C", 0.0, 0.0, 0.4209], ["C", 0.1667, 0.3333, 0.4209], ["C", 0.3333, 0.6667, 0.4209], ["C", 0.3333, 0.1667, 0.4209], ["C", 0.5, 0.5, 0.4209], ["C", 0.6667, 0.8333, 0.4209], ["C", 0.5, 1.0, 0.4209], ["C", 0.6667, 0.3333, 0.4209], ["C", 0.8333, 0.6667, 0.4209], ["C", 0.8333, 0.1667, 0.4209], ["Si", 1.0, 0.5, 0.3795], ["Si", 0.1667, 0.8333, 0.3795], ["Si", 0.0, 0.0, 0.3795], ["Si", 0.1667, 0.3333, 0.3795], ["Si", 0.3333, 0.6667, 0.3795], ["Si", 0.3333, 0.1667, 0.3795], ["Si", 0.5, 0.5, 0.3795], ["Si", 0.6667, 0.8333, 0.3795], ["Si", 0.5, 1.0, 0.3795], ["Si", 0.6667, 0.3333, 0.3795], ["Si", 0.8333, 0.6667, 0.3795], ["Si", 0.8333, 0.1667, 0.3795], ["C", 0.1667, 0.6667, 0.3656], ["C", 0.3333, 0.0, 0.3656], ["C", 0.1667, 0.1667, 0.3656], ["C", 0.3333, 0.5, 0.3656], ["C", 0.5, 0.8333, 0.3656], ["C", 0.5, 0.3333, 0.3656], ["C", 0.6667, 0.6667, 0.3656], ["C", 0.8333, 0.0, 0.3656], ["C", 0.6667, 0.1667, 0.3656], ["C", 0.8333, 0.5, 0.3656], ["C", 0.0, 0.8333, 0.3656], ["C", 0.0, 0.3333, 0.3656], ["H", 0.1667, 0.6667, 0.3422], ["H", 0.3333, 0.0, 0.3422], ["H", 0.1667, 0.1667, 0.3422], ["H", 0.3333, 0.5, 0.3422], ["H", 0.5, 0.8333, 0.3422], ["H", 0.5, 0.3333, 0.3422], ["H", 0.6667, 0.6667, 0.3422], ["H", 0.8333, 0.0, 0.3422], ["H", 0.6667, 0.1667, 0.3422], ["H", 0.8333, 0.5, 0.3422], ["H", 0.0, 0.8333, 0.3422], ["H", 0.0, 0.3333, 0.3422], ["Si", 0.9985, 0.4928, 0.9986], ["Si", 0.1681, 0.8388, 0.002], ["Si", 0.9932, 0.9968, 0.9984], ["Si", 0.1695, 0.3324, 0.9997], ["Si", 0.3353, 0.668, 0.9984], ["Si", 0.3275, 0.1645, 0.0015], ["Si", 0.4998, 0.4949, 0.9999], ["Si", 0.6671, 0.834, 0.001], ["Si", 0.497, 0.9996, 0.001], ["Si", 0.6668, 0.3332, 0.0003], ["Si", 0.8403, 0.6658, 0.9969], ["Si", 0.8303, 0.1627, 0.0008], ["C", 0.166, 0.6662, 0.0124], ["C", 0.3343, 0.0025, 0.0149], ["C", 0.1627, 0.1645, 0.014], ["C", 0.3349, 0.5004, 0.0132], ["C", 0.4991, 0.8335, 0.0141], ["C", 0.4979, 0.3304, 0.0141], ["C", 0.6685, 0.6644, 0.0115], ["C", 0.8309, 0.9981, 0.0147], ["C", 0.665, 0.1654, 0.0136], ["C", 0.8348, 0.4986, 0.0132], ["C", 0.9988, 0.8335, 0.0136], ["C", 0.0005, 0.3298, 0.0136], ["Si", 0.1661, 0.6661, 0.0545], ["Si", 0.3337, 0.0007, 0.0558], ["Si", 0.1654, 0.1661, 0.055], ["Si", 0.3336, 0.5001, 0.0547], ["Si", 0.4996, 0.8333, 0.0552], ["Si", 0.4994, 0.3329, 0.0552], ["Si", 0.6675, 0.666, 0.0542], ["Si", 0.8333, 0.9998, 0.0553], ["Si", 0.6663, 0.1663, 0.0551], ["Si", 0.8342, 0.5003, 0.0545], ["Si", 0.9991, 0.8331, 0.0547], ["Si", 0.0002, 0.3328, 0.0549], ["C", 0.1667, 0.5, 0.0688], ["C", 0.3333, 0.8333, 0.0688], ["C", 0.1667, 1.0, 0.0688], ["C", 0.3333, 0.3333, 0.0688], ["C", 0.5, 0.6667, 0.0688], ["C", 0.5, 0.1667, 0.0688], ["C", 0.6667, 0.5, 0.0688], ["C", 0.8333, 0.8333, 0.0688], ["C", 0.6667, 1.0, 0.0688], ["C", 0.8333, 0.3333, 0.0688], ["C", 0.0, 0.6667, 0.0688], ["C", 0.0, 0.1667, 0.0688], ["Si", 0.1667, 0.5, 0.1102], ["Si", 0.3333, 0.8333, 0.1102], ["Si", 0.1667, 1.0, 0.1102], ["Si", 0.3333, 0.3333, 0.1102], ["Si", 0.5, 0.6667, 0.1102], ["Si", 0.5, 0.1667, 0.1102], ["Si", 0.6667, 0.5, 0.1102], ["Si", 0.8333, 0.8333, 0.1102], ["Si", 0.6667, 1.0, 0.1102], ["Si", 0.8333, 0.3333, 0.1102], ["Si", 0.0, 0.6667, 0.1102], ["Si", 0.0, 0.1667, 0.1102], ["C", 0.1667, 0.6667, 0.1241], ["C", 0.3333, 0.0, 0.1241], ["C", 0.1667, 0.1667, 0.1241], ["C", 0.3333, 0.5, 0.1241], ["C", 0.5, 0.8333, 0.1241], ["C", 0.5, 0.3333, 0.1241], ["C", 0.6667, 0.6667, 0.1241], ["C", 0.8333, 0.0, 0.1241], ["C", 0.6667, 0.1667, 0.1241], ["C", 0.8333, 0.5, 0.1241], ["C", 0.0, 0.8333, 0.1241], ["C", 0.0, 0.3333, 0.1241], ["Si", 0.1667, 0.6667, 0.1654], ["Si", 0.3333, 0.0, 0.1654], ["Si", 0.1667, 0.1667, 0.1654], ["Si", 0.3333, 0.5, 0.1654], ["Si", 0.5, 0.8333, 0.1654], ["Si", 0.5, 0.3333, 0.1654], ["Si", 0.6667, 0.6667, 0.1654], ["Si", 0.8333, 0.0, 0.1654], ["Si", 0.6667, 0.1667, 0.1654], ["Si", 0.8333, 0.5, 0.1654], ["Si", 0.0, 0.8333, 0.1654], ["Si", 0.0, 0.3333, 0.1654], ["C", 1.0, 0.5, 0.179], ["C", 0.1667, 0.8333, 0.179], ["C", 0.0, 0.0, 0.179], ["C", 0.1667, 0.3333, 0.179], ["C", 0.3333, 0.6667, 0.179], ["C", 0.3333, 0.1667, 0.179], ["C", 0.5, 0.5, 0.179], ["C", 0.6667, 0.8333, 0.179], ["C", 0.5, 1.0, 0.179], ["C", 0.6667, 0.3333, 0.179], ["C", 0.8333, 0.6667, 0.179], ["C", 0.8333, 0.1667, 0.179], ["Si", 1.0, 0.5, 0.2205], ["Si", 0.1667, 0.8333, 0.2205], ["Si", 0.0, 0.0, 0.2205], ["Si", 0.1667, 0.3333, 0.2205], ["Si", 0.3333, 0.6667, 0.2205], ["Si", 0.3333, 0.1667, 0.2205], ["Si", 0.5, 0.5, 0.2205], ["Si", 0.6667, 0.8333, 0.2205], ["Si", 0.5, 1.0, 0.2205], ["Si", 0.6667, 0.3333, 0.2205], ["Si", 0.8333, 0.6667, 0.2205], ["Si", 0.8333, 0.1667, 0.2205], ["C", 0.1667, 0.6667, 0.2343], ["C", 0.3333, 0.0, 0.2343], ["C", 0.1667, 0.1667, 0.2343], ["C", 0.3333, 0.5, 0.2343], ["C", 0.5, 0.8333, 0.2343], ["C", 0.5, 0.3333, 0.2343], ["C", 0.6667, 0.6667, 0.2343], ["C", 0.8333, 0.0, 0.2343], ["C", 0.6667, 0.1667, 0.2343], ["C", 0.8333, 0.5, 0.2343], ["C", 0.0, 0.8333, 0.2343], ["C", 0.0, 0.3333, 0.2343], ["H", 0.1667, 0.6667, 0.2577], ["H", 0.3333, 0.0, 0.2577], ["H", 0.1667, 0.1667, 0.2577], ["H", 0.3333, 0.5, 0.2577], ["H", 0.5, 0.8333, 0.2577], ["H", 0.5, 0.3333, 0.2577], ["H", 0.6667, 0.6667, 0.2577], ["H", 0.8333, 0.0, 0.2577], ["H", 0.6667, 0.1667, 0.2577], ["H", 0.8333, 0.5, 0.2577], ["H", 0.0, 0.8333, 0.2577], ["H", 0.0, 0.3333, 0.2577], ["Zr", 0.3437, 0.0299, 0.9341], ["Al", 0.1709, 0.0643, 0.785], ["O", 0.9533, 0.231, 0.6844], ["O", 0.8444, 0.413, 0.6872], ["Al", 0.9539, 0.0767, 0.8333], ["Al", 0.2809, 0.9251, 0.7568], ["O", 0.699, 0.2089, 0.7721], ["N", 0.7794, 0.9663, 0.8523], ["O", 0.1736, 0.5022, 0.8578], ["O", 0.0075, 0.5175, 0.6385], ["O", 0.1448, 0.756, 0.8315], ["Al", 0.5523, 0.5506, 0.8215], ["O", 0.5628, 0.1236, 0.6893], ["Al", 0.4959, 0.931, 0.7076], ["Al", 0.7513, 0.5977, 0.7769], ["O", 0.6173, 0.4409, 0.7998], ["O", 0.6612, 0.322, 0.6356], ["O", 0.9845, 0.1938, 0.919], ["Zr", 0.2802, 0.6374, 0.8263], ["N", 0.6411, 0.9179, 0.6848], ["Al", 0.7926, 0.1102, 0.7761], ["O", 0.1189, 0.192, 0.8534], ["N", 0.3199, 0.0226, 0.7935], ["O", 0.1906, 0.0935, 0.913], ["O", 0.3961, 0.4924, 0.6832], ["Al", 0.3253, 0.6639, 0.7568], ["O", 0.9565, 0.669, 0.9048], ["Al", 0.562, 0.372, 0.9407], ["Al", 0.6243, 0.9866, 0.8386], ["Al", 0.18, 0.7066, 0.7034], ["Al", 0.5206, 0.8494, 0.6518], ["O", 0.9841, 0.0038, 0.6356], ["O", 0.6195, 0.6201, 0.8586], ["N", 0.8697, 0.6677, 0.9599], ["O", 0.9357, 0.6795, 0.7915], ["N", 0.3627, 0.4989, 0.8226], ["O", 0.6435, 0.5087, 0.9132], ["Al", 0.1243, 0.0321, 0.7125], ["Al", 0.0203, 0.5969, 0.7692], ["Al", 0.2428, 0.1546, 0.8766], ["N", 0.1877, 0.723, 0.7464], ["N", 0.9794, 0.0047, 0.9615], ["O", 0.2958, 0.4788, 0.7459], ["Al", 0.3242, 0.9909, 0.6585], ["Zr", 0.8172, 0.9955, 0.9314], ["Al", 0.3619, 0.9806, 0.8323], ["N", 0.1781, 0.3364, 0.9607], ["O", 0.0172, 0.7012, 0.6907], ["O", 0.9293, 0.7913, 0.8546], ["O", 0.6137, 0.9397, 0.918], ["Zr", 0.7001, 0.8058, 0.7178], ["N", 0.9285, 0.982, 0.7046], ["O", 0.8032, 0.1634, 0.6368], ["O", 0.7322, 0.9329, 0.7547], ["Al", 0.2834, 0.51, 0.6568], ["Zr", 0.5467, 0.2188, 0.7904], ["N", 0.1782, 0.5392, 0.6883], ["O", 0.4392, 0.016, 0.7354], ["Al", 0.9958, 0.3117, 0.9481], ["O", 0.4853, 0.4702, 0.9629], ["O", 0.1833, 0.8584, 0.966], ["O", 0.4778, 0.9853, 0.9642], ["O", 0.6715, 0.8507, 0.6338], ["Zr", 0.1231, 0.8048, 0.8755], ["Al", 0.0763, 0.3193, 0.7819], ["O", 0.1644, 0.8343, 0.6369], ["Al", 0.6434, 0.1711, 0.6541], ["Al", 0.8063, 0.6692, 0.9233], ["Al", 0.2469, 0.3857, 0.853], ["Al", 0.5085, 0.8437, 0.9477], ["O", 0.7022, 0.6489, 0.6868], ["O", 0.4288, 0.8531, 0.8417], ["O", 0.6646, 0.9809, 0.8017], ["O", 0.1471, 0.9798, 0.7487], ["O", 0.5564, 0.1224, 0.8295], ["O", 0.7166, 0.649, 0.7423], ["Al", 0.0079, 0.8048, 0.8203], ["Al", 0.4625, 0.1817, 0.7123], ["O", 0.2816, 0.0636, 0.6929], ["Zr", 0.7838, 0.5305, 0.7097], ["O", 0.6581, 0.3342, 0.9653], ["O", 0.1751, 0.2193, 0.7197], ["O", 0.1982, 0.2428, 0.7797], ["O", 0.1105, 0.5052, 0.7866], ["Al", 0.6164, 0.8196, 0.7842], ["O", 0.7963, 0.8122, 0.906], ["N", 0.4577, 0.7427, 0.7253], ["O", 0.6647, 0.8504, 0.9651], ["O", 0.4359, 0.2613, 0.7471], ["O", 0.9527, 0.2285, 0.7514], ["O", 0.5027, 0.4956, 0.6352], ["O", 0.3327, 0.8498, 0.684], ["O", 0.3061, 0.1542, 0.9651], ["Al", 0.1371, 0.1544, 0.9445], ["O", 0.8343, 0.1674, 0.9647], ["O", 0.5685, 0.3721, 0.6967], ["O", 0.8533, 0.6691, 0.6353], ["N", 0.007, 0.48, 0.9606], ["O", 0.3306, 0.1358, 0.6366], ["O", 0.9406, 0.1894, 0.8052], ["Al", 0.0025, 0.6813, 0.6523], ["O", 0.3956, 0.5346, 0.9101], ["Al", 0.3041, 0.3149, 0.7475], ["Al", 0.3363, 0.5604, 0.7104], ["Al", 0.9906, 0.1758, 0.7179], ["Zr", 0.0592, 0.6736, 0.943], ["O", 0.4248, 0.736, 0.7877], ["Al", 0.5525, 0.4909, 0.6712], ["Zr", 0.8516, 0.0204, 0.664], ["O", 0.0244, 0.9745, 0.8092], ["O", 0.8512, 0.511, 0.7505], ["O", 0.4805, 0.2163, 0.9185], ["O", 0.2395, 0.8292, 0.9123], ["O", 0.3682, 0.6774, 0.6363], ["O", 0.1674, 0.362, 0.6362], ["Al", 0.9929, 0.4077, 0.6736], ["Al", 0.3454, 0.5081, 0.9463], ["N", 0.355, 0.6728, 0.9609], ["Al", 0.5109, 0.5053, 0.8889], ["Al", 0.7737, 0.8043, 0.8671], ["O", 0.6708, 0.6976, 0.7975], ["N", 0.2586, 0.0077, 0.8612], ["O", 0.3738, 0.3429, 0.8716], ["N", 0.4921, 0.9964, 0.6371]]}, "definitions": "The barrier for holes is the channel's valence edge less the insulator's, and that for electrons is the insulator's conduction edge less the channel's. By our own rule, the glass's valence edge passes over one filled level for every 20 anions, which in oxides usually puts it 0.2 to 0.7 eV under the highest, and with nitrogen can put it further. Its conduction edge passes over up to as many empty levels that are spread over fewer than ten atoms.", "run_times": ["r²SCAN and HSE06 on the channel's crystal (8 atoms): 8 s on 16 vCPUs (Intel Xeon).", "melt, quench and vibrations of the glass with PET-MAD, 6 runs (123 atoms): 2,378 to 3,156 s each on 4 vCPUs (AMD EPYC).", "r²SCAN relaxation of the glass in the DFT code, 6 runs (123 atoms): 131 to 449 s each on 16 vCPUs (Intel Xeon).", "levels of the glass in the DFT code, once with HSE06 and twice with dielectric-dependent PBE0, 6 runs (123 atoms): 229 to 323 s each on 16 vCPUs (Intel Xeon).", "melt and quench of the insulator on the channel with PET-MAD, 10 runs (292 atoms): 984 to 1,915 s each on 16 vCPUs (AMD EPYC, Intel Xeon).", "r²SCAN relaxation of the stack in the DFT code, 10 runs (388 atoms): 193 to 281 s each on 16 vCPUs (Intel Xeon)."]}